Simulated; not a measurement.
{"formula": "Ag2HgSiO4", "space_group": "Fmm2", "property": "Seebeck coefficient against doping and temperature", "of": {"carriers": "holes"}, "method": {"name": "Boltzmann equation at a constant relaxation time, on HSE06's bands with spin–orbit coupling, as our own script fitted them to its levels and r²SCAN's", "program": "The DFT code and BoltzTraP2 26.3.1", "known_error": "In our tests on five undoped semimetals at 300 K, it had the wrong sign in two, and missed the measured coefficients by 8 to 79 μV/K, while it gave another, Fe₂VAl, a false gap of about 1 eV. In later tests with the DFT code on ScAs and WSi₂, whose bands overlap by over 1 eV, it had the right signs, and missed their small coefficients by up to 7 μV/K. In our tests on 16 doped crystals with gaps under 1 eV in r²SCAN, it missed 66 measured coefficients by 20 μV/K in the median, and nine in ten by under 70."}, "notes": ["BoltzTraP2 interpolated the bands from 235 k-points that symmetry leaves distinct, and misses further points near the edges by about 1 meV.", "Each mass is that of one parabolic band with as many holes and the same conductivity or Seebeck coefficient. Those are of the holes alone, and count the undoped crystal's own among them.", "The values without an axis are for grains of all orientations side by side.", "While one sign of carrier conducts, the coefficient depends on how the relaxation time changes with energy, and not on its length. The second set of values has scattering in proportion to the density of states, which in doped crystals missed measurements by more, nearly always falling short, and sometimes had the wrong sign.", "Doping only moves the Fermi level in the static crystal's bands, which is crude at 10²¹ per cm³. Phonon drag and polarons are left out, and whether the crystal can be so doped or so heated isn't calculated.", "The remaining notes are on the crystal's structure and ground state.", "r²SCAN puts Cu's and Ag's filled d levels too high, so such a compound's gap is typically 0.8 to 1.5 eV too narrow, and can close."], "caution": "Some of these results are doubtful; see the notes after them.", "structure": {"cell": {"a": 6.554, "b": 6.69, "c": 10.486}, "sites": [["Ag", "8b", 0.25, 0.25, 0], ["Hg", "4a", 0, 0, 0.2172], ["Si", "4a", 0, 0, 0.7628], ["O", "8c", 0, 0.1924, 0.6644], ["O", "8d", 0.2049, 0, 0.8502]], "relaxed_in": "r²SCAN", "starting_structure": "a calculated one from the Alexandria database"}, "values": {"net_doping_per_cm3": [1e+18, 1e+19, 1e+20, 1e+21], "seebeck_coefficient_microvolt_per_K": {"300 K": [628, 431, 243, 109], "600 K": [744, 546, 350, 170], "900 K": [541, 594, 400, 208]}, "seebeck_coefficient_with_scattering_by_density_of_states_microvolt_per_K": {"300 K": [550, 353, 166, 25], "600 K": [653, 457, 261, 89], "900 K": [-558, 435, 323, 139]}, "seebeck_coefficient_by_axis_microvolt_per_K": {"a": {"300 K": [630, 433, 245, 115], "600 K": [749, 551, 355, 174], "900 K": [610, 595, 400, 206]}, "b": {"300 K": [638, 440, 253, 119], "600 K": [756, 557, 362, 179], "900 K": [557, 603, 408, 215]}, "c": {"300 K": [607, 410, 219, 65], "600 K": [703, 505, 308, 129], "900 K": [345, 560, 369, 182]}}, "conductivity_over_relaxation_time_1e18_per_ohm_m_s": {"300 K": [0.016, 0.16, 1.6, 13], "600 K": [0.012, 0.12, 1.2, 11], "900 K": [0.011, 0.093, 0.92, 8.4]}, "conductivity_over_relaxation_time_by_axis_1e18_per_ohm_m_s": {"a": {"300 K": [0.017, 0.17, 1.7, 14], "600 K": [0.013, 0.13, 1.3, 12], "900 K": [0.012, 0.1, 1.0, 9.1]}, "b": {"300 K": [0.021, 0.21, 2.1, 19], "600 K": [0.018, 0.18, 1.7, 16], "900 K": [0.017, 0.14, 1.4, 13]}, "c": {"300 K": [0.011, 0.11, 1.0, 6.4], "600 K": [0.0062, 0.062, 0.6, 4.4], "900 K": [0.0054, 0.039, 0.38, 3.2]}}, "undoped_seebeck_coefficient_microvolt_per_K": {"600 K": -667, "900 K": -485}, "undoped_seebeck_coefficient_with_scattering_by_density_of_states_microvolt_per_K": {"600 K": -918, "900 K": -610}, "undoped_seebeck_coefficient_by_axis_microvolt_per_K": {"a": {"600 K": -558, "900 K": -418}, "b": {"600 K": -669, "900 K": -476}, "c": {"600 K": -777, "900 K": -570}}, "undoped_conductivity_over_relaxation_time_1e18_per_ohm_m_s": {"600 K": 0.00019, "900 K": 0.013}, "undoped_conductivity_over_relaxation_time_by_axis_1e18_per_ohm_m_s": {"a": {"600 K": 0.00015, "900 K": 0.01}, "b": {"600 K": 0.00028, "900 K": 0.019}, "c": {"600 K": 0.00015, "900 K": 0.0099}}, "undoped_carriers_of_each_sign_per_cm3": {"600 K": 2200000000000000.0, "900 K": 1.6e+17}, "fermi_level_below_the_valence_band_top_eV": {"300 K": [-0.12, -0.06, 0.0, 0.1], "600 K": [-0.32, -0.2, -0.07, 0.07], "900 K": [-0.54, -0.36, -0.18, 0.01]}, "conductivity_mass_in_electron_masses": {"300 K": [1.7, 1.7, 1.8, 2.1], "600 K": [2.3, 2.3, 2.3, 2.7], "900 K": [3.0, 3.0, 3.1, 3.4]}, "seebeck_mass_in_electron_masses": {"300 K": [2.8, 2.9, 3.0, 4.0], "600 K": [3.5, 3.5, 3.5, 3.7], "900 K": [3.5, 3.5, 3.5, 3.4]}, "highest_power_factor_over_relaxation_time_1e10_W_per_m_K2_s": {"300 K": 16, "600 K": 31, "900 K": 36}, "doping_at_that_power_factor_per_cm3": {"300 K": 1e+21, "600 K": 1e+21, "900 K": 1e+21}, "seebeck_coefficient_at_that_power_factor_microvolt_per_K": {"300 K": 109, "600 K": 170, "900 K": 208}, "gap_of_these_bands_eV": 1.09}, "ground_state": {"method": "r²SCAN", "program": "dft", "energy_above_hull_meV_per_atom": 81, "magnetic_order": "none"}, "notes_on_the_results": {"notes": ["The bands are r²SCAN's, corrected by a fit to HSE06's own levels at 59 k-points. Near the edges the fit misses a point that is left out of it by about 4 meV, on average.", "The bands have a gap of 1.09 eV, against a gap of 0.05 eV in r²SCAN with spin–orbit coupling.", "Within 0.3 eV of their top, the valence bands have maxima at a point near k = (0.58, 0.49, 0.01) (4 valleys, in one spin–orbit branch), at the zone-boundary point k = (1, 0, 0) (one valley, 0.10 eV lower) and at a point near k = (0.58, 0.46, 0.01) (4 valleys, in one spin–orbit branch, 0.10 eV lower). Here k is in the reciprocal axes of the conventional cell. Valleys with a barrier of under 15 meV between them count as one. Where the coupling parts the spins, a valley that is named for a point may lie beside it.", "The undoped crystal's own electrons and holes change the coefficient by 10 μV/K or more up to 10¹⁸ per cm³ at 900 K, and the second set's often at heavier doping and lower temperature too. Those values hang on the gap, and on giving electrons and holes the same relaxation time.", "The undoped values hang on the gap, and the coefficient above all on the assumption that electrons and holes have the same relaxation time. At 600 K they hold only for a perfect crystal, since a real one's defects can outnumber so few carriers. At 600 K the coefficient can be tens of μV/K off, since the sums count no state over 18 kT from the Fermi level. At 300 K the gap is too wide for the sums to give them.", "The highest power factor is sought among the dopings of 10¹⁷ to 10²¹ per cm³ that give the coefficient the carriers' own sign, and leave the Fermi level within 0.5 eV of the gap. At 300, 600 and 900 K it is still rising at one of those limits.", "The remaining notes are on the crystal's structure and ground state.", "Spin–orbit coupling takes the ground state's density of states at the Fermi level from 0.00 to 0.03 per eV per atom."]}, "run_times": {"this_property": ["r²SCAN+SOC single point with band energies, 3 runs (8 atoms, 480 k-points): from 21 s (bands at 71 k-points) to 67 s (bands at 11 k-points) on 16 vCPUs, summing to 2.1 min.", "r²SCAN+SOC single point with band energies, 2 runs (8 atoms, 480 k-points): 11 s (bands at 31 k-points) and 19 s (bands at 46 k-points) on 16 vCPUs.", "Gaussian-process model of a hybrid's correction to the bands, 3 runs: 2 to 3 s each on 4 vCPUs (AMD EPYC), summing to 7 s.", "HSE06+SOC single point with band energies, 2 runs (8 atoms, 32 k-points, light settings): 42 s (bands at 20 k-points) and 2.3 min (bands at 28 k-points) on 16 vCPUs.", "BoltzTraP2, band interpolation and Boltzmann transport (8 atoms, 12 bands, 235 irreducible k-points): 13 s on 4 vCPUs (AMD EPYC).", "BoltzTraP2, band interpolation and search for valleys (8 atoms, 12 bands, 235 irreducible k-points): 5 s on 4 vCPUs (AMD EPYC).", "Together these used 92 vCPU-minutes."]}}